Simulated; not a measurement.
{"formula": "Y2RhPtIn4", "space_group": "Amm2", "property": "orbital make-up of the electronic states", "method": {"name": "r²SCAN, with Löwdin's projections of the states", "program": "our DFT code", "known_error": "In our tests on 61 crystals, our DFT code and VASP agreed within 0.05 eV on a centre and 1 point on a share nine times in ten, but another choice of orbitals often changes a share by 10 to 60% of itself, and typically moves a centre by 0.1 eV, or by 0.3 for an early metal's d and 0.7 for a metal's p."}, "notes": ["Our DFT code projects the states on free atoms' orbitals, made orthogonal by Löwdin's method, and our own script averages over energy, so counts and shares are approximate.", "A shell's centre is the mean energy of the middle 80% of its filled states, over all its element's atoms, and its marks are the means around their 10% and 90% points. Its count includes its share of the bonds, so a formally empty shell has one too.", "Energies are from the Fermi level, and states are counted down to −12 eV, or −17 for Y 4d, In 5s and In 5p. A shell may have gaps between its marks, so its centre is a mean and needn't be a level. Weight in a distant band can pull a mark far out, and the centre too.", "Densities of states are of both spins, and are converged to about 5%, except beside narrow peaks and in dips. Those at the Fermi level are averaged over about 0.1 eV, so beside a steep edge they take in its tail.", "The rest of the states lies in shells that aren't named, such as most elements' outer s, or in no orbital, as between the atoms. Most metals' empty p shells aren't projected on, so their neighbours' counts and shares take in part of that weight.", "The d shell of Y is wide enough to take in part of the neighbours' states, so its weight in the filled states and at the Fermi level can be too high.", "These states are calculated without spin–orbit coupling, which would split In 5p and Pt 5d."], "values": {"filled_shells": {"Y 4d": {"electrons_per_atom": 2.0, "centre_eV": -2.42, "lower_mark_eV": -6.2, "upper_mark_eV": -0.3}, "Rh 4d": {"electrons_per_atom": 8.5, "centre_eV": -2.25, "lower_mark_eV": -3.6, "upper_mark_eV": -1.1}, "Pt 5d": {"electrons_per_atom": 9.0, "centre_eV": -3.51, "lower_mark_eV": -4.7, "upper_mark_eV": -2.1}, "In 5s": {"electrons_per_atom": 1.1, "centre_eV": -6.11, "lower_mark_eV": -8.4, "upper_mark_eV": -2.0}, "In 5p": {"electrons_per_atom": 2.2, "centre_eV": -2.96, "lower_mark_eV": -6.7, "upper_mark_eV": -0.5}}, "states_at_the_fermi_level_per_eV_per_atom": 0.52, "mean_states_per_eV_per_atom_in_ranges_from_the_fermi_level": {"−1.5 to 0 eV": 0.56, "−0.3 to 0 eV": 0.54, "0 to 0.3 eV": 0.47, "0 to 1.5 eV": 0.39}, "shares_at_the_fermi_level_percent": {"In 5p": 38, "Y 4d": 37, "Rh 4d": 9, "Pt 5d": 4, "In 5s": 4, "the rest": 7}, "states_at_the_fermi_level_per_eV_per_atom_of_its_element": {"Y 4d": 0.77, "Rh 4d": 0.38, "Pt 5d": 0.18, "In 5s": 0.043, "In 5p": 0.4}}, "structure": {"cell": {"a": 7.652, "b": 4.403, "c": 10.384}, "sites": [["Y", "2a", 0, 0, 0], ["Y", "2b", 0.5, 0, 0.1423], ["Rh", "2a", 0, 0, 0.2824], ["Pt", "2b", 0.5, 0, 0.8553], ["In", "4c", 0.1975, 0, 0.7105], ["In", "4c", 0.2973, 0, 0.4287]], "relaxed_in": "r²SCAN", "starting_structure": "a calculated one from the Open Quantum Materials Database"}, "ground_state": {"method": "r²SCAN", "program": "our DFT code", "energy_above_hull_meV_per_atom": 17, "magnetic_order": "none"}, "notes_on_the_results": {"notes": ["Within 1.5 eV of the Fermi level the density of states, per eV and atom and averaged over about 0.1 eV, is highest (0.76) at the upper end of that range. Within 1.5 eV of the Fermi level it is lowest (0.25) at +0.85 eV."]}, "run_times": {"this_property": ["Our DFT code, r²SCAN single point with density of states (8 atoms, 405 k-points, 2,304-point k-mesh for the density of states): 44 s on 16 vCPUs (AMD EPYC)."]}}